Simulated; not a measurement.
{"formula": "Zr2Mo3Si4", "space_group": "P2_1/c", "property": "orbital make-up of the electronic states", "method": {"name": "r²SCAN, with Löwdin's projections of the states", "program": "our DFT code", "known_error": "In our tests on 61 crystals, our DFT code and VASP agreed within 0.05 eV on a centre and 1 point on a share nine times in ten, but another choice of orbitals often changes a share by 10 to 60% of itself, and typically moves a centre by 0.1 eV, or by 0.3 for an early metal's d and 0.7 for a metal's p."}, "notes": ["Our DFT code projects the states on free atoms' orbitals, made orthogonal by Löwdin's method, and our own script averages over energy, so counts and shares are approximate.", "A shell's centre is the mean energy of the middle 80% of its filled states, over all its element's atoms, and its marks are the means around their 10% and 90% points. Its count includes its share of the bonds, so a formally empty shell has one too.", "Energies are from the Fermi level, and states are counted down to −17 eV. A shell may have gaps between its marks, so its centre is a mean and needn't be a level. Weight in a distant band can pull a mark far out, and the centre too.", "Densities of states are of both spins, and are converged to about 5%, except beside narrow peaks and in dips. Those at the Fermi level are averaged over about 0.1 eV, so beside a steep edge they take in its tail.", "The rest of the states lies in shells that aren't named, such as most elements' outer s, or in no orbital, as between the atoms. Most metals' empty p shells aren't projected on, so their neighbours' counts and shares take in part of that weight."], "caution": "The crystal's structure or ground state is in some doubt; see the notes after the results.", "values": {"filled_shells": {"Zr 4d": {"electrons_per_atom": 3.2, "centre_eV": -2.95, "lower_mark_eV": -7.0, "upper_mark_eV": -0.8}, "Mo 4d": {"electrons_per_atom": 5.5, "centre_eV": -2.96, "lower_mark_eV": -6.3, "upper_mark_eV": -0.6}, "Si 3p": {"electrons_per_atom": 2.8, "centre_eV": -4.12, "lower_mark_eV": -6.9, "upper_mark_eV": -2.2}}, "states_at_the_fermi_level_per_eV_per_atom": 0.6, "mean_states_per_eV_per_atom_in_ranges_from_the_fermi_level": {"−1.5 to 0 eV": 0.39, "−0.3 to 0 eV": 0.48, "0 to 0.3 eV": 0.63, "0 to 1.5 eV": 0.71}, "shares_at_the_fermi_level_percent": {"Mo 4d": 64, "Zr 4d": 23, "Si 3p": 8, "the rest": 5}, "states_at_the_fermi_level_per_eV_per_atom_of_its_element": {"Zr 4d": 0.62, "Mo 4d": 1.14, "Si 3p": 0.11}}, "structure": {"cell": {"a": 6.7, "b": 6.739, "c": 6.594, "beta": 109.19}, "sites": [["Zr", "4e", 0.3063, 0.1699, 0.4351], ["Mo", "2a", 0, 0, 0], ["Mo", "4e", 0.2563, 0.6636, 0.2503], ["Si", "4e", 0.0021, 0.6307, 0.8702], ["Si", "4e", 0.4162, 0.5428, 0.6381]], "relaxed_in": "r²SCAN", "starting_structure": "a calculated one from the Alexandria database"}, "ground_state": {"method": "r²SCAN", "program": "our DFT code", "energy_above_hull_meV_per_atom": 9, "magnetic_order": "none"}, "notes_on_the_results": {"notes": ["Within 1.5 eV of the Fermi level the density of states, per eV and atom and averaged over about 0.1 eV, is highest (0.99) at +1.25 eV. Within 1.5 eV of the Fermi level it is lowest (0.16) at −1.05 eV.", "The remaining notes are on the crystal's structure and ground state.", "The crystal lies 9 meV per atom above another structure of this formula, one built by analogy with a form of Lu₂Mo₃Si₄, in space group Pnma."]}, "run_times": {"this_property": ["Our DFT code, r²SCAN single point with density of states (18 atoms, 6×6×6 k-mesh, 1,210-point k-mesh for the density of states): 77 s on 16 vCPUs (AMD EPYC)."]}}